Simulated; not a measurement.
{"property": "capture of carriers at a defect's level", "host": "wurtzite GaN", "formula": "GaN", "space_group": "P6_3mc", "defect": "Be on a site of Ga next to Ca on a site of Ga", "symbol": "Be_Ga–Ca_Ga", "level": "(+1/0)", "series": ["Capture at the levels of Be_Ga–Ca_Ga in wurtzite GaN", "Capture at the (+1/0) level of Be_Ga in wurtzite GaN, alone and with a neighbouring defect", "Capture at the (+1/0) level of Ca_Ga in wurtzite GaN, alone and with a neighbouring defect"], "method": "Every value is calculated by DFT, and not measured, in our plane-wave PAW DFT code. Each is under its method's name: the screened hybrid HSE06; DD-r²SCAN, which is r²SCAN with a share of 1/ε∞ = 0.184 of unscreened exact exchange; the middle-range hybrid HISS; or plain r²SCAN, whose gap is too narrow. The cell has 156 sites, on r²SCAN's lattice, with one mean-value k-point and smooth cutoffs centred on 480 eV (HSE06 and HISS) and 510 eV (DD-r²SCAN and r²SCAN). Each charge's start came from a search of many sites, shapes and spins in r²SCAN and HSE06, on an earlier build. HSE06 relaxed those starts. To find two states that a downhill path joins, one charge's structure is then given the other charge and relaxed. Each method relaxed both states at those spins, and followed each along the line through the minima, with closed shells kept unpolarised. Lower electronic states were searched for at both minima's structures, and not at the other points. The points take a looser SCF tolerance than the default, which moved a test's energy by under 0.2 meV. Where the carrier leaves its orbital on the defect, the difference of the two curves is extended as a straight line. Levels have Kumagai and Oba's correction (Phys. Rev. B 89, 195205), and count from that method's own band edges. The ions beyond the cell are added, as a second vibration that a point charge displaces, to the relaxation energies, Huang–Rhys factors, light, barriers and cross-sections. Cross-sections follow Alkauskas, Yan and Van de Walle (Phys. Rev. B 90, 075202), on each method's anharmonic curves. All take HSE06's electron–phonon coupling with the bands within 26 meV of the edge, uncorrected for the cell's charge, and a point charge's Sommerfeld factor at HSE06's harmonic mean mass. That analysis is by our own code. There is no spin–orbit coupling, dispersion term, vibrational entropy or narrowing of the gap by vibrations.", "lab_check": {"result": "This kind missed most of the marks that were set before it was compared with measurements. Only its levels passed. The figures are HSE06's, mostly for Si, Ge and GaN, and no gate oxide or silicon nitride was checked.", "levels": "Passed in HSE06 and DD-r²SCAN, and missed in the other two. 55 of 57 were found, and missed by 0.13 eV on average (10% of the gap), and by up to 0.67. DD-r²SCAN's missed by 0.13, HISS's by 0.18 and r²SCAN's by 0.28. Differences within a host missed by 0.14 eV, which is 90% of their mean size, though those over 0.2 eV had the right sign in 93% of pairs. The only three in oxides (Ga₂O₃ and ZnO) were all about 0.4 eV too shallow (34 to 71% of their depth). HSE06's gaps of GaN and AlN are 8% too narrow, and the other hybrids' 5 to 16% too wide. Oxides' gaps may be further off.", "relaxation_energies": "Missed. 20 were too large by 0.17 eV on average (53% of the measured mean), as an offset and not a factor, and the other hybrids' were larger still. In GaN about 0.07 eV of that comes from how the measured ones are defined. Changes within a host were good to 28%, and those over 0.1 eV had the right sign in 96% of pairs. Ten phonon energies were 37% too low, largely as they leave out the ions beyond the cell.", "light": "Missed. All 16 energies were too low, by 0.45 eV on average (17%; DD-r²SCAN's missed by 12% and HISS's by 11%) and by up to 1.3 in ZnO, though changes over 0.2 eV within a host all had the right sign. Ten widths in GaN were within 11% on average, but their order was unreliable.", "cross_sections": "Missed badly. 30 of 44 got a value. The 16 that release under three times their relaxation energy were off by a median factor of 10, and by up to 10⁵. The other 14 were off by a median factor of about 6,000, and by up to 10¹⁰ or more, nearly all too low, as were all 7 at attractive centres.", "barriers": "Missed. The cross-sections' own had a value for only 11, which missed by 0.02 eV on average, or as much as their size. Of the 16 classical barriers on the curves, 8 were under 0.1 eV, and the rest were 0.12 to 2.3 eV. So a high barrier or a small cross-section here doesn't show that the real capture is slow."}, "known_error": "A random sample, of 69 levels of 25 defects, was repeated in HSE06 in a cell about twice as large, at one k-point. In gaps over 2 eV the levels moved by 0.3% of the gap on average, the relaxation energies by 1.5% of their mean and the barriers by 5% of theirs. In narrower gaps those were 1.3%, 7% and 27%, the last mostly in a few cases. Cross-sections typically moved under twofold, but at worst by over 10⁵ (in Ge). By the later, fuller set of those repeats, about one in nine distances between the minima, and one in seven Huang–Rhys factors, moved by 10% or more. Searching 26 crossings in all coordinates changed their barriers by about 20% of their mean, and lowered 5 by over 0.1 eV. In a small cell, VASP's HSE06 repeated 172 sums of the two relaxation energies to 0.3% of their mean in the wider gaps, and to 0.5% in the narrower. In one more it ended in another electronic state, and was 55% higher. A barrier that rests on an extended curve is rough. Searching 61 defects again, with three times the random moves, found a lower state at 7 of their 183 stable charges (4%).", "definitions": "Q is the mass-weighted distance along the straight line from the higher charge's minimum (x = 0) to the lower's (x = 1). A charge's relaxation energy is its energy at the other's structure above its own minimum. Its phonon energy is from the cell's curvature along Q about that minimum, and its Huang–Rhys factor counts the phonons in its relaxation. A barrier on the curves is the least classical energy at which the two states meet, with the carrier at its band's edge. Tunnelling or a crossing off the line can make a real activation energy far lower, and a repulsive centre's field adds to it. Marcus's is (released − λ)²/4λ, for the mean relaxation energy λ, where the two are within twofold. A capture is inverted if it releases more than the final charge's relaxation energy. Light's energies are vertical ones, between the level and that band's edge. They're given where they lie in the gap and both charges keep the carrier on the defect, and don't show that it glows. A width is at half height, for a Gaussian. It takes one vibration along the line for all those in the cell, and so is narrower than they would give wherever soft and stiff ones both take part. A cross-section is for direct capture by many phonons alone, into one final structure, and is the coefficient over √(3kT/m), with the density-of-states mass. It leaves out capture through excited or hydrogen-like states, other vibrations, Auger capture and light, so a real one can be far larger. The carrier is taken to be in its band, though many oxides trap holes by themselves. A host's atom between the sites, with an empty site beside it, has sometimes just swung aside by about 1 Å, with its bonds whole. A small v is a vacancy.", "notes_with_values_in_HSE06_unless_they_name_another_method": ["Some of these results are doubtful; see the notes after them."], "band_gap_eV": {"HSE06": 3.21, "DD-r²SCAN": 3.69, "HISS": 4.06, "r²SCAN": 2.36}, "level_above_valence_band_eV": {"HSE06": 0.44, "DD-r²SCAN": 0.66, "HISS": 0.8, "r²SCAN": -0.07}, "distance_between_the_minima_u½Å": {"HSE06": 1.97, "DD-r²SCAN": 1.99, "HISS": 1.99, "r²SCAN": 1.88}, "longest_move_of_an_atom_Å": {"HSE06": 0.16, "DD-r²SCAN": 0.17, "HISS": 0.16, "r²SCAN": 0.17}, "part_of_each_relaxation_energy_from_ions_beyond_the_cell_eV": 0.14, "states": [{"charge": 1, "net_spin_μB": 1, "structure_in_HSE06": "One Ca lies 0.37 Å from a 4-fold site of Ga, with 4 N at 2.23 to 2.51 Å. One Be lies 0.36 Å from a 4-fold site of Ga, with 4 N at 1.65 to 1.95 Å. Those two atoms are 3.02 Å apart. Of the host's other atoms, these have drawn together: N–N from 3.18 to 1.38 Å. Of the host's other atoms, these have drawn apart: Ga–N from 1.95 to 3.26 Å.", "relaxation_is_a_rough_one_from_an_extended_curve_in": "HSE06, DD-r²SCAN and r²SCAN", "relaxation_energy_eV": {"HSE06": 0.92, "DD-r²SCAN": 0.97, "HISS": 1.13, "r²SCAN": 0.6}, "phonon_energy_meV": {"HSE06": 47, "DD-r²SCAN": 48, "HISS": 50, "r²SCAN": 42}, "Huang_Rhys_factor": {"HSE06": 18.0, "DD-r²SCAN": 19.0, "HISS": 21.0, "r²SCAN": 12.0}}, {"charge": 0, "net_spin_μB": 0, "structure_in_HSE06": "One Ca lies 0.36 Å from a 4-fold site of Ga, with 4 N at 2.23 to 2.42 Å. One Be lies on a 4-fold site of Ga, with 4 N at 1.72 to 1.75 Å. Those two atoms are 2.96 Å apart. Of the host's other atoms, these have drawn together: N–N from 3.18 to 1.56 Å. Of the host's other atoms, these have drawn apart: Ga–N from 1.95 to 3.02 Å.", "relaxation_energy_eV": {"HSE06": 1.07, "DD-r²SCAN": 1.13, "HISS": 1.21, "r²SCAN": 0.94}, "phonon_energy_meV": {"HSE06": 44, "DD-r²SCAN": 45, "HISS": 47, "r²SCAN": 42}, "Huang_Rhys_factor": {"HSE06": 23.0, "DD-r²SCAN": 24.0, "HISS": 24.0, "r²SCAN": 21.0}}], "electron_capture": {"reaction": "Be_Ga–Ca_Ga(+1) + e⁻ → Be_Ga–Ca_Ga(0)", "centre": "attractive", "energy_released_eV": {"HSE06": 2.77, "DD-r²SCAN": 3.03, "HISS": 3.26, "r²SCAN": 2.44}, "Marcus's_barrier_eV": {"HSE06": 0.79, "DD-r²SCAN": 0.93, "HISS": 0.93, "r²SCAN": 0.91}, "emitted_light_eV": {"HSE06": 1.7, "DD-r²SCAN": 1.9, "HISS": 2.05, "r²SCAN": 1.5}, "its_width_at_0_K_eV": {"HSE06": 0.55, "DD-r²SCAN": 0.57, "HISS": 0.59, "r²SCAN": 0.54}, "doubts_on_the_cross_section": "An attractive centre often captures much faster through its hydrogen-like states.", "direct_multiphonon_cross_section_at_300_K_cm²": {"HSE06": 3.9e-21, "DD-r²SCAN": 2.8e-22, "HISS": 6.1e-23, "r²SCAN": 4.4e-20}, "its_range_among_the_hybrids_in_decades": 1.8, "in_HSE06": {"coupling_eV_per_u½Å": 0.052, "coupling_taken_at": "Be_Ga–Ca_Ga(+1)", "Sommerfeld_factor_at_300_K": 7.4, "coefficient_at_300_K_cm³_per_s": 1e-13, "cross_section_cm²": {"150 K": 1.1e-21, "450 K": 2.4e-20}, "its_activation_energy_near_300_K_eV": 0.09}}, "hole_capture": {"reaction": "Be_Ga–Ca_Ga(0) + h⁺ → Be_Ga–Ca_Ga(+1)", "centre": "neutral", "energy_released_eV": {"HSE06": 0.44, "DD-r²SCAN": 0.66, "HISS": 0.8, "r²SCAN": -0.07}, "barrier_rests_on_an_extended_curve_in": "DD-r²SCAN, HISS and r²SCAN", "barrier_on_the_curves_eV": {"HSE06": 0.08, "DD-r²SCAN": 0.03, "HISS": 0.03}, "Marcus's_barrier_eV": {"HSE06": 0.08, "DD-r²SCAN": 0.04, "HISS": 0.03, "r²SCAN": 0.23}, "absorbed_light_that_frees_the_carrier_eV": {"HSE06": 1.52, "DD-r²SCAN": 1.79, "HISS": 2.01, "r²SCAN": 0.87}, "direct_multiphonon_cross_section_at_300_K_cm²": {"HSE06": 4.9e-16, "DD-r²SCAN": 2.7e-15, "HISS": 2.2e-15, "r²SCAN": 9.5e-19}, "its_range_among_the_hybrids_in_decades": 0.7, "in_HSE06": {"coupling_eV_per_u½Å": 0.027, "coupling_taken_at": "Be_Ga–Ca_Ga(+1)", "Sommerfeld_factor_at_300_K": 1.0, "coefficient_at_300_K_cm³_per_s": 4.9e-09, "cross_section_cm²": {"150 K": 3.6e-16, "450 K": 6.2e-16}, "its_activation_energy_near_300_K_eV": 0.02}}, "agreement_between_methods": {"the_level_lies": {"in the gap's lower half": "HSE06, DD-r²SCAN and HISS", "outside the gap": "r²SCAN"}, "the_lower_barrier_on_the_curves_is": {"the hole's": "HSE06, DD-r²SCAN, HISS and r²SCAN"}, "the_electron's_capture_is": {"inverted": "HSE06, DD-r²SCAN, HISS and r²SCAN"}, "the_hole's_capture_is": {"not inverted": "HSE06, DD-r²SCAN, HISS and r²SCAN"}, "range_of_λ_among_the_hybrids_as_percent_of_its_mean": 17}, "atoms_in_HSE06": {"orbital_that_takes_the_carrier": "By Löwdin's projections at x = 0.5 and one k-point, which can make like atoms differ, it has 34% on N4 (mostly p) and 31% on N3 (mostly p), and 3% on the half of the atoms that is furthest from the defect.", "bonds_and_near_distances_that_change_most_Å_from_+1_to_0": ["N4–Be1 1.946 → 1.749", "N4–N3 1.376 → 1.561", "N3–Be1 1.862 → 1.717", "N4–Ca1 2.510 → 2.417", "Ga2–N3 2.084 → 2.000", "Ga1–N4 2.137 → 2.053"], "columns": "atom | place at x = 0, in Å from the defect's middle | move to x = 1, in Å | moments at x = 0 and 1, in μB | Bader charges likewise", "nearest_atoms": ["Ca1 | -1.48 -0.21 -0.18 | 0.01 0.02 0.01 | 0.02 0.00 | 1.48 1.48", "Be1 | 1.48 0.21 0.18 | -0.03 -0.11 -0.07 | 0.05 0.00 | 1.71 1.70", "N1 | 1.40 1.67 -0.60 | -0.01 0.01 0.00 | 0.02 0.00 | -1.89 -1.84", "N2 | 1.40 -0.03 1.82 | -0.01 -0.01 0.03 | 0.02 0.00 | -1.88 -1.84", "N3 | 2.08 -1.24 -0.82 | 0.13 0.08 0.05 | 0.33 0.00 | -0.99 -1.26", "N4 | 0.70 -1.25 -0.83 | -0.05 0.09 0.05 | 0.36 0.00 | -0.98 -1.28", "N5 | -1.76 1.93 -0.71 | 0.00 0.02 0.00 | 0.00 0.00 | -1.73 -1.73", "N6 | -3.49 -1.07 -0.70 | 0.01 0.00 0.00 | 0.00 0.00 | -1.73 -1.74", "N7 | -1.76 -0.09 2.06 | -0.01 0.00 0.01 | 0.00 0.00 | -1.73 -1.73", "Ga1 | -0.08 -1.00 -2.80 | 0.04 -0.03 0.10 | 0.02 0.00 | 1.63 1.63", "Ga2 | 2.90 -0.99 -2.72 | -0.01 -0.02 0.07 | 0.02 0.00 | 1.67 1.67"]}, "curves_in_HSE06": {"columns": "x | Q in u½Å | the cell's energy in eV above its own minimum, of Be_Ga–Ca_Ga(+1) | of Be_Ga–Ca_Ga(0). Brackets mark a point that the curve leaves out, as one charge's electrons are changing their state there or before it, and a dash one that wasn't obtained.", "points": ["-1.40 | -2.75 | 2.639 | (5.932)", "-1.07 | -2.10 | 1.430 | 4.295", "-0.73 | -1.44 | 0.626 | 2.927", "-0.39 | -0.76 | 0.163 | 1.830", "0.00 | 0.00 | 0.000 | 0.929", "0.25 | 0.49 | 0.060 | 0.517", "0.50 | 0.98 | 0.226 | 0.228", "0.75 | 1.47 | 0.465 | 0.056", "1.00 | 1.97 | (0.583) | 0.000", "1.39 | 2.74 | (0.713) | 0.138", "1.82 | 3.58 | (1.164) | 0.600", "2.25 | 4.42 | (1.953) | 1.402", "2.70 | 5.31 | (3.139) | 2.598"]}, "host_crystal": {"primitive_cell_Å": ["3.1839 0.0000 0.0000", "-1.5920 2.7574 0.0000", "0.0000 0.0000 5.1846"], "supercell_matrix": [[3, -1, 1], [-2, -3, 2], [1, -2, -2]], "nearest_image_Å": 12.6, "means_over_directions_in_r²SCAN": {"optical_permittivity": 5.43, "static_permittivity": 9.95, "mean_longitudinal_optical_phonon_meV": 91}, "masses_of_one_band_and_valley_in_HSE06": {"electron": {"density_of_states": 0.2, "harmonic_mean": 0.2}, "hole": {"density_of_states": 1.4, "harmonic_mean": 0.51}}}, "notes_on_the_results": {"notes_with_values_in_HSE06_unless_they_name_another_method": ["In HISS the carrier changes its orbital on the defect between the minima. The curves keep to one orbital, so barriers beyond that change are less sure.", "In r²SCAN the level lies outside the gap, so one of the two charges would give up its carrier to a band."]}, "run_times": ["HSE06 relaxation and search for lower electronic states in our DFT code, 3 runs (156 atoms): 19 to 24 s each on one H100.", "HSE06 in our DFT code: both charges' relaxations, the points of both curves, and the searches for lower electronic states (156 atoms): 201 s on one H100.", "HSE06 relaxation of the perfect supercell, and band edges in the primitive cell, in our DFT code (156 atoms): 19 s on one H200.", "HSE06 electron–phonon couplings with the band edges in our DFT code (156 atoms): 88 s on one H100.", "DD-r²SCAN in our DFT code: both charges' relaxations, the points of both curves, and the searches for lower electronic states (156 atoms): 234 s on one H100.", "DD-r²SCAN relaxation of the perfect supercell, and band edges in the primitive cell, in our DFT code (156 atoms): 17 s on one H200.", "HISS in our DFT code: both charges' relaxations, the points of both curves, and the searches for lower electronic states (156 atoms): 257 s on one H100.", "HISS relaxation of the perfect supercell, and band edges in the primitive cell, in our DFT code (156 atoms): 28 s on one H200.", "r²SCAN in our DFT code: both charges' relaxations, the points of both curves, and the searches for lower electronic states (156 atoms): 937 s on 32 vCPUs (AMD EPYC 9755).", "r²SCAN relaxation of the perfect supercell, and band edges in the primitive cell, in our DFT code (156 atoms): 12 s on one H200."]}